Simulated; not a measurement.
{"formula": "Sr4NiRe2O12", "space_group": "R-3m", "property": "band gap and magnetic moments under pressure", "method": {"name": "r²SCAN+U (U = 2.4 eV on Ni), from cells of slightly less and more volume with the shape and atoms relaxed, at 0 K", "program": "dft", "known_error": "In our tests of r²SCAN on nine mostly stiff crystals without moments, the gap's dE/d ln V was on average 1.0 eV from the measured one and its dE/dP 7 meV per GPa, though a soft crystal's error per GPa can be many times that, and those tests say nothing of a magnet's slopes."}, "notes": ["The slopes leave out spin–orbit coupling, which can change them.", "The remaining notes are on the crystal's structure and ground state.", "In our tests on oxides of divalent Mn or Ni, the gap in r²SCAN with a U was mostly too narrow, by up to 1.8 eV.", "With spin–orbit coupling a gap in r²SCAN+U is usually too narrow, so it needn't be nearer the real one than the gap without.", "r²SCAN+U can choose the wrong magnetic order, or give one to a crystal that really has none."], "caution": "Some of these results are doubtful; see the notes after them.", "values": {"gap_slope_with_pressure_meV_per_GPa": null, "gap_slope_with_log_volume_eV": null, "least_direct_gap_slope_with_log_volume_eV": null, "log_moment_slope_with_log_volume": -0.07, "hydrostatic_bulk_modulus_GPa": 123}, "structure": {"cell": {"a": 5.525, "c": 26.781}, "sites": [["Sr", "6c", 0, 0, 0.1319], ["Sr", "6c", 0, 0, 0.292], ["Ni", "3a", 0, 0, 0], ["Re", "6c", 0, 0, 0.4206], ["O", "18h", 0.1594, 0.8406, 0.6231], ["O", "18h", 0.1622, 0.8378, 0.4563]], "relaxed_in": "r²SCAN+U (U = 2.4 eV on Ni)", "starting_structure": "a calculated one from the Open Quantum Materials Database"}, "ground_state": {"method": "r²SCAN+U", "program": "dft", "energy_above_hull_meV_per_atom": 0, "band_gap_eV": 2.26, "band_gap_with_spin_orbit_eV": 2.13, "magnetic_order": "ferromagnetic", "kind_of_order_is_decided_in_this_method": false}, "notes_on_the_results": {"notes": ["With 2% less and more volume (steps of 0.02 in ln V), and the shape and atoms relaxed, in the same magnetic order, the pressure changes by +2.59 and −2.34 GPa, which is a bulk modulus of 123 GPa. Each 1% of volume changes a by 0.31% and c by 0.39%.", "The r²SCAN+U gap changes by −40 meV when squeezed and by +31 meV when stretched. Those make no single slope. The squeezed side alone gives a dE/d ln V of 2.01 eV and the stretched side 1.57, and neither counts as a result.", "The least direct gap changes by −36 meV when squeezed and by +28 meV when stretched. Those make no single slope. The squeezed side alone gives a dE/d ln V of 1.81 eV and the stretched side 1.40, and neither counts as a result.", "The integral of the spin density's size, which is 0.11 μB per atom, changes by +0.14% when squeezed and by −0.13% when stretched, so d ln m/d ln V is −0.07. The net moment doesn't change.", "Its elastic constants didn't settle whether the structure is mechanically stable, and these results are for it with its symmetry kept.", "The remaining notes are on the crystal's structure and ground state.", "The magnetic order is undecided, since the lowest states are too close to rank with confidence."]}, "run_times": {"this_property": ["r²SCAN+U relaxation in a fixed cell, 5 runs (19 atoms, 196 k-points, spin-polarised): from 12 s (1 step) to 35 s (6 steps) on 16 vCPUs (AMD EPYC), summing to 2.2 min.", "r²SCAN+U single point with band energies, 3 runs (19 atoms, 196 k-points, spin-polarised): from 16 s (bands at 29 k-points) to 19 s (bands at 30 k-points) on 16 vCPUs (AMD EPYC), summing to 53 s.", "Together these used 50 vCPU-minutes."]}}